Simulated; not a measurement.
{"formula": "BaZrS3", "space_group": "Pnma", "property": "point defect", "of": {"defect": "Al on Zr's site"}, "method": {"name": "r²SCAN+rVV10 supercell at one k-point, searched from several starting structures in PBEsol, corrected for its size, and set against HSE06's band edges", "program": "VASP 6.6.1, with our DFT code for the band edges and the permittivity, and pydefect 0.10.1 for the correction", "known_error": "Twenty-four acceptors' levels were 0.26 eV from measured ones on average, and mostly too deep; formation energies were 0.5 eV off for Schottky and Frenkel pairs, nearly all in halides, and a like calculation of neutral oxygen vacancies was 0.8 eV off."}, "notes": ["Charges from +3 to −1 were calculated, in a supercell of 60 atoms whose images lie 10.0 Å apart. There, at one mean-value k-point, away from Γ, VASP relaxed 22 defect structures with PBEsol, and then, with r²SCAN+rVV10, the best at each charge that the defect held. A relaxation stops, often at its first step in the second functional, once it is predicted to gain under 4 meV more in the first or 8 meV in the second, and that gain is counted. One that runs out of steps may have up to 50 meV left. The size correction (after Kumagai and Oba) uses a static permittivity of 59 to 66 by axis.", "This Al has no valence electron left to give once the defect's charge is −1, so at +3 the further holes are on the host's atoms. Only the nearest neighbours are listed, so longer bonds may be left out.", "The remaining notes are on the crystal's structure and ground state.", "The gap in r²SCAN+rVV10 is typically 20 to 30% too narrow, by our tests."], "caution": "Some of these results are doubtful; see the notes after them.", "values": {"host_band_gap_eV": 1.81, "stable_charges": [3, -1], "transition_levels": [{"charges": "+3/-1", "above_valence_band_eV": 0.76, "below_conduction_band_eV": 1.05}], "formation_energy_with_fermi_level_at_valence_band_top_eV": {"+3": -1.01, "+1": 0.62, "-1": 2.03}, "formation_energy_with_fermi_level_in_mid_gap_eV": 1.13, "growth_for_these_energies": {"favours_the_defect": "most", "chemical_potentials_from_elements_at_0_K_eV": {"Al": -3.39, "Zr": -5.53}, "in_equilibrium_with": ["solid BaS₃ from the Materials Project", "solid Ba₂Al₂S₅ (structure by analogy)", "solid BaAl₂S₄ from OQMD"]}}, "structure": {"cell": {"a": 7.098, "b": 9.993, "c": 7.011}, "sites": [["Ba", "4c", 0.0467, 0.25, 0.4902], ["Zr", "4a", 0, 0, 0], ["S", "4c", 0.4951, 0.25, 0.5633], ["S", "8d", 0.2105, 0.533, 0.7105]], "relaxed_in": "r²SCAN+rVV10", "starting_structure": "a calculated one from the Materials Project"}, "ground_state": {"method": "r²SCAN+rVV10", "program": "our DFT code", "energy_above_hull_meV_per_atom": 0, "magnetic_order": "none"}, "notes_on_the_results": {"notes": ["Aligned by the mean electrostatic potential, HSE06's valence-band top lies 0.35 eV below r²SCAN+rVV10's, and its conduction-band bottom 0.13 eV above r²SCAN+rVV10's, whose gap is 1.33 eV with the supercell's settings. Unless it is said below, a deep level stays put while those edges move, so its depth changes by that edge's shift.", "The level (+3/−1) takes more than one electron at once (negative U), and there the charge +2 lies 1.03 eV higher by a hydrogen-like estimate, +1 lies 0.12 eV higher and 0 lies 0.42 eV higher with its hole self-trapped (and its self-interaction taken out).", "At a charge of −1, it has 6 S at 2.44 to 2.50 Å, where Zr had 6 S at 2.54 Å. At a charge of +3, it has 4 S at 2.15 to 2.32 Å, where Zr had 6 S at 2.54 Å (of which 2 S are now 3.19 to 3.24 Å away), and lies 0.9 Å off the site, and one S atom has moved 1.9 Å off its site, and two S have formed a bond of 2.08 Å.", "At a charge of +1 it or the atoms near it can rearrange, but the best such structure that was found misses being stable by 0.12 eV where it comes nearest: it has 5 S at 2.24 to 2.52 Å, where Zr had 6 S at 2.54 Å (of which 1 S is now 2.86 Å away), and lies 0.3 Å off the site, and one S atom has moved 1.5 Å off its site, and two S have formed a bond of 2.10 Å.", "The following capture's numbers are only for information, and aren't settled, since one of its two states is never stable. At a charge of 0 the defect can capture an electron from the conduction-band bottom, which frees 1.46 eV. The atoms then move, by 3.6 amu^½ Å in mass-weighted distance, and give 0.50 eV to phonons, so the emission peaks at 0.96 eV. Of that relaxation, 0.15 eV is the correction for the cell's size, mostly for the ions' polarisation beyond it. The motion and its forces are only those within the cell. By the forces that set off that motion, the phonons' mean energy is 29 meV, and so the Huang–Rhys factor is 17. That makes the band 0.28 eV wide at half its height in the cold, and 0.40 eV at 300 K. The two states' parabolas cross 0.47 eV up, which is the classical barrier to capture without light. Any error in HSE06's gap passes into these energies. This capture is at the level (0/−1), 0.34 eV above the valence-band top and 1.46 eV below the conduction-band bottom. That isn't among the levels above, since the state at a charge of 0 misses being stable by 0.42 eV where it comes nearest. In that state the hole traps itself. It is shared by two S, which close from 3.43 to 3.16 Å and hold 38% and 24% of its orbital.", "With the Fermi level at the valence-band top, the formation energy is 1.69 eV at a charge of 0. By these runs that charge is never stable.", "With the Fermi level less than 0.34 eV above the valence-band top its energy is below zero, so it would form until it had pushed the Fermi level back."]}, "run_times": {"this_property": ["Our DFT code, r²SCAN single point, 2 runs (20 atoms): 14 s (24 k-points) and 29 s (90 k-points) on 4 vCPUs (Intel Xeon 6975P-C).", "Our DFT code, r²SCAN single point with band energies, 4 runs (20 atoms): from 12 s (32 k-points, bands at 4 k-points) to 36 s (24 k-points, bands at 57 k-points) on 4 vCPUs, summing to 1.8 min.", "Our DFT code, HSE06 single point with band energies (20 atoms, 32 k-points, bands at 4 k-points): 2.2 min on 32 vCPUs (AMD EPYC).", "Our DFT code, r²SCAN DFPT Γ-point phonons, permittivity and Born charges with their ground state (20 atoms, 72 k-points, further k-points of its own for the field's response): 2.7 min on 16 vCPUs (AMD EPYC).", "pydefect, finite-size charge corrections, 28 runs: 2 to 7 s each on 4 vCPUs, summing to 91 s.", "Its runs, timed or not, include those on the perfect crystal, and any on an element, but not those behind its hull of competing phases."]}}